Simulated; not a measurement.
{"formula": "Cu2ZrTe3", "space_group": "P2_1/m", "property": "Bader charges", "method": {"name": "r²SCAN+rVV10, with Bader's analysis of the density", "program": "our DFT code", "known_error": "In our tests on over 100 crystals, our DFT code's and VASP's mean charges of an element differed by 0.01 e in the median, and by about 0.3 e at most, in perchlorates, where our DFT code's match a calculation with all the electrons."}, "notes": ["Sites are numbered by element in the order of the structure's list, and are given only where an element's atoms differ by 0.05 e or more.", "A Bader charge is not an oxidation state: in a salt it's usually smaller, and in an alloy it also counts how the atoms share the space.", "Our own script averages the atoms' charges, and gives any maximum of the density on a bond between two like atoms of a non-metal or metalloid to those atoms.", "Electrons between the atoms, as in an electride, count as an atom's unless the density has a maximum there.", "The values leave out spin–orbit coupling.", "The remaining notes are on the crystal's structure and ground state.", "r²SCAN+rVV10 puts Cu's and Ag's filled d levels too high, so such a compound's gap is typically 0.6 to 1.1 eV too narrow, and can close."], "structure": {"cell": {"a": 7.605, "b": 3.981, "c": 10.624, "beta": 104.85}, "sites": [["Cu", "2e", 0.042, 0.25, 0.4301], ["Cu", "2e", 0.5816, 0.25, 0.0864], ["Zr", "2e", 0.2344, 0.25, 0.7052], ["Te", "2e", 0.5922, 0.25, 0.8396], ["Te", "2e", 0.7264, 0.25, 0.4976], ["Te", "2e", 0.9388, 0.25, 0.1724]], "relaxed_in": "r²SCAN+rVV10", "starting_structure": "a calculated one from the Alexandria database"}, "values": {"mean_charges_e": {"Cu": 0.04, "Zr": 1.69, "Te": -0.59}, "charges_of_unlike_sites_e": {"Cu1": -0.02, "Cu2": 0.1, "Te1": -0.53, "Te2": -0.6, "Te3": -0.64}, "mean_basin_volumes_Å3": {"Cu": 14.4, "Zr": 14.8, "Te": 37.3}}, "ground_state": {"method": "r²SCAN+rVV10", "program": "our DFT code", "energy_above_hull_meV_per_atom": 23, "magnetic_order": "none"}, "notes_on_the_results": {"notes": ["The remaining notes are on the crystal's structure and ground state.", "The crystal lies 23 meV per atom above another structure of this formula, one from the Materials Project in space group C2/m."]}, "run_times": {"this_property": ["Our DFT code, r²SCAN+rVV10 single point with Bader charges (12 atoms, 300 k-points): 27 s on 16 vCPUs (AMD EPYC)."]}}